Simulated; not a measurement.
{"property": "formation energy and charge levels of a defect in a 2D semiconductor or insulator", "host": "monolayer MoTe₂ (2H)", "formula": "MoTe2", "defect": "an adatom of Be", "symbol": "Be_ad", "series": ["Adatoms on monolayer MoTe₂, with what is put in changing", "Monolayers with Be as an adatom, with the host changing"], "method": "Plane-wave PAW DFT in our DFT code, on a free-standing monolayer that repeats only in its plane, with no symmetry and no vibrations. r²SCAN+rVV10 made 93 rough relaxations in a cell of 36 sites at one k-point, from different sites, remade bonds, random moves and net spins, and from the lowest neutral shapes among 120 relaxations in a learned potential. The search had no starts from the learned potential PET-MAD. In 3,051 other cases its starts gave a neutral form over 0.1 eV (4% of a typical gap) below the other first starts' in 1.0%, and such a form of another defect in 2.4%. That test covered only neutral states. r²SCAN+rVV10 relaxed the lowest few at each charge in the main cell of 108 sites at Γ, and HSE06, which has no dispersion here, relaxed the lowest few of those, and each charge's shape at the next. r²SCAN+rVV10 also tried HSE06's lowest. rev-vdW-DF2 relaxed only r²SCAN+rVV10's lowest, or failing that HSE06's. Each of these three functionals has its own lattice, which is held. Forces were brought under 0.025 eV/Å. The charges from −2 to +2 were tried. The screened hybrid is a single point on HSE06's structure. It is r²SCAN with a share of exact exchange that follows the sheet's calculated screening, from 5% at short range to 100% at long range. Spin–orbit coupling is only in the values that name it, which are single points with any moment along the normal. Each listed charge's lowest state in the main cell was tested by our DFT code's search for lower electronic states. A charged cell is corrected to a lone defect by our own form of the dielectric-slab correction (after Komsa and others, Phys. Rev. X 4, 031044), with r²SCAN+rVV10's static polarisabilities and the far atoms' potentials.", "lab_check_and_known_error": "This kind missed its lab check for levels, sites and ionisation energies, and passed it for the type of doping. The levels were measured by tunnelling in Mo and W dichalcogenides on substrates, while these sheets are free, and are themselves uncertain by 0.1 to 0.35 eV. With spin–orbit shifts added, HSE06's one-electron levels missed 21 measured depths by 0.30 eV on average (14% of the gap, against a mark of 10%), mostly by being shallower, and ordered 87% of clearly different pairs rightly. Its charge transition levels missed 12 by 0.29 eV (15%), the screened hybrid's by 0.27 (14%), and both ordered only 55% rightly. HSE06 had the measured type of doping in 24 of 26 cases, and the site, shape or spin in 10 of 14, some of them measured on thicker crystals, and two hosts' ionisation energies missed by 3% on average. Before doubtful measurements were set aside those were 25 of 29, 10 of 15 and, for three hosts, 6%. No formation energy was checked against a measurement. In r²SCAN+rVV10, and mostly in Mo and W dichalcogenides, a cell about twice as large moved formation energies and levels by 0.02 eV on average (under 1% of the mean energy or gap), though a shallow carrier's can move by 0.2. In that functional VASP repeated 49 formation energies to 0.02 eV on average (0.7% of their mean size), and 99 levels to under 0.01 eV (0.3% of the gap). In 59 cases from across this kind, a search with three times the starts found an HSE06 state that was over 0.1 eV lower (4% of a typical gap) at 10 of 195 charges, by up to 0.85 eV, though at none in a Mo or W dichalcogenide.", "definitions": "A defect counts as named while its guests stay near their sites and no other atom leaves its own by most of a bond. Other defects of the same atoms, such as swaps, weren't searched in full. Charge transition levels are thermodynamic, between the lowest shapes and spins found at each charge, and include the weakly screened energy of charging a sheet in vacuum. Of the band gaps, only the screened hybrid's and G₀W₀'s have that energy too, so a level just beyond another method's edge (a negative depth) can be inside a free sheet's gap. The screened hybrid's depths can be a few tenths of an eV too large, as its gap is mostly wider than G₀W₀'s and lacks spin–orbit coupling. A substrate or a dielectric would narrow the gap, and make donors and acceptors shallower. A carrier spreads over the cell if its mean weight on the outer half of the atoms is over 60% of that on all. A charge that is only such a carrier isn't counted, and a method that doesn't hold a charge has no value for its levels. A defect that is positive at mid-gap acts as a donor, and one that is negative as an acceptor, while a neutral one may still be a deep trap. There two charges are given where a level lies within 0.1 eV, and a neutral defect's spread carrier counts as given up. The screening length is 2π times the in-plane polarisability. One-electron levels are Kohn–Sham eigenvalues above that method's valence band, aligned by the far atoms with no charge correction. They're among the ten bands on either side of the last filled one, less those that spread over the cell. Without spin or spin–orbit coupling each holds two electrons. HSE06's solid reservoirs have r²SCAN+rVV10's cells, which are scaled to its own minimum unless they hold layers, chains or molecules. In a limit that is rich in one of the host's elements, the monolayer sets the other's, and no further compound is considered. A method in which the monolayer is unstable against its elements has no such limits. Heights count from the bent sheet, and nearest atoms are in Å from the defect's middle, with z along the normal. Moments are Hirshfeld's. A small v is a vacancy.", "notes": ["In HSE06 and r²SCAN+rVV10 neutral Be_ad is metastable, since the same atoms are lower as another defect, which is described at the end. No barrier between them was calculated, and no other neutral value is of that form.", "Be_ad(0) is counted, in r²SCAN+rVV10 and the runs that start from it, with another shape. There: One Be lies 1.68 Å from the sheet's middle plane, bridging two atoms, with 1 Mo at 2.18 Å and 3 Te at 2.19 and 2.51 (×2) Å. Of the host's atoms, these have drawn apart: Mo–Te from 2.72 to 4.12 Å.", "Be_ad(0) has another spin within 0.05 eV in HSE06, so its spin is undecided.", "Be_ad(0) has opposed moments in HSE06, which favours them, so it may be a broken-symmetry stand-in for the true spin state. Its largest moment is 0.8 μB there, and 0.0 in r²SCAN+rVV10.", "Be_ad(-1) has opposed moments in HSE06, which favours them, so it may be a broken-symmetry stand-in for the true spin state. Its largest moment is 0.9 μB there, and 0.7 in r²SCAN+rVV10.", "Be_ad(-2) is counted, in r²SCAN+rVV10 and the runs that start from it, with a net spin of 2 μB.", "Be_ad(-2) has another spin within 0.05 eV in HSE06, so its spin is undecided.", "Be_ad(-2) has opposed moments in HSE06, which favours them, so it may be a broken-symmetry stand-in for the true spin state. Its largest moment is 0.9 μB there, and 0.7 in r²SCAN+rVV10.", "At the charge 0 the atoms ended as another defect than HSE06's, or didn't settle, in rev-vdW-DF2, so those values are left out.", "In the screened hybrid the charge +2 is stable over less than 0.15 eV, which is within the method's error.", "In HSE06 the charge -1 is stable over less than 0.15 eV, which is within the method's error."], "host_values": {"lattice_constants_Å": {"HSE06": [3.512], "r²SCAN+rVV10": [3.54], "rev-vdW-DF2": [3.538]}, "bonds_in_HSE06_Å": {"Mo–Te": [2.7]}, "band_gap_eV": {"HSE06": 1.57, "screened hybrid": 1.9, "r²SCAN+rVV10": 1.17, "rev-vdW-DF2": 1.11, "r²SCAN+rVV10 with spin–orbit coupling": 1.04, "G₀W₀ from r²SCAN, on HSE06's structure": 1.67}, "valence_band_from_the_vacuum_eV": {"HSE06": -5.22, "screened hybrid": -5.4, "r²SCAN+rVV10": -5.08, "rev-vdW-DF2": -5.08, "r²SCAN+rVV10 with spin–orbit coupling": -4.95}, "static_screening_length_in_r²SCAN+rVV10_Å": 67.6, "carriers_trapped_by_the_perfect_sheet": {"about": "In the same cells and methods, the sheet with no defect was searched for a pair of holes or of electrons that traps itself, from joined atoms and broken bonds, and in HSE06 for a single carrier, from a few distortions. A positive depth means that they are lower trapped than in the band, and a negative one that the state is metastable. No barrier to trapping was calculated, and none of this was checked against a measurement.", "states": [{"carriers": "an electron", "structure_in_HSE06": "No bond is made or broken. The largest moment is 0.78 μB, on Mo.", "transition": "(0/-1)", "below_the_conduction_band_eV": {"HSE06": -0.06, "screened hybrid": 0.02}}, {"carriers": "two electrons", "structure_in_HSE06": "No bond is made or broken. The largest moment is 0.80 μB, on Mo.", "transition": "(0/-2)", "below_the_conduction_band_eV": {"HSE06": -0.33, "screened hybrid": -0.24}}]}, "formation_energy_eV_per_formula_unit": {"HSE06": -1.0, "r²SCAN+rVV10": -0.66, "rev-vdW-DF2": -0.53}}, "formation_energy_when_neutral_eV": {"caution": "Some of these results are doubtful; see the notes after them.", "from hcp Be": {"HSE06": 2.62, "r²SCAN+rVV10": 2.61}, "notes_on_the_results": {"caution": ["At the charge 0, r²SCAN+rVV10 has another shape or spin than HSE06, and rev-vdW-DF2 starts from that. At the charge 0 the same atoms were 1.7 eV lower as another defect, in HSE06, which isn't counted."]}}, "energy_released_as_the_free_neutral_atom_joins_the_sheet_eV": {"HSE06": 1.07, "r²SCAN+rVV10": 1.28}, "charge_with_the_Fermi_level_at_mid_gap": {"HSE06": "+1 or 0", "screened hybrid": "+1", "r²SCAN+rVV10": "+1"}, "charges_stable_within_the_gap": {"HSE06": [1, 0, -1], "screened hybrid": [2, 1, 0, -1]}, "charge_transition_levels": [{"transition": "(+2/+1)", "caution": "Some of these results are doubtful; see the notes after them.", "from_the_vacuum_eV": {"HSE06": -5.23, "screened hybrid": -5.26, "r²SCAN+rVV10": -5.31, "rev-vdW-DF2": -5.33, "r²SCAN+rVV10 with spin–orbit coupling": -5.29}, "above_the_valence_band_eV": {"HSE06": -0.01, "screened hybrid": 0.14, "r²SCAN+rVV10": -0.23, "rev-vdW-DF2": -0.25, "r²SCAN+rVV10 with spin–orbit coupling": -0.35}, "below_the_conduction_band_eV": {"HSE06": 1.58, "screened hybrid": 1.76, "r²SCAN+rVV10": 1.41, "rev-vdW-DF2": 1.36, "r²SCAN+rVV10 with spin–orbit coupling": 1.38}, "notes_on_the_results": {"caution": ["At the charge +2 the same atoms were 0.7 eV lower as another defect, in r²SCAN+rVV10's rough search, which isn't counted."]}}, {"transition": "(+1/0)", "caution": "Some of these results are doubtful; see the notes after them.", "from_the_vacuum_eV": {"HSE06": -4.38, "screened hybrid": -4.27, "r²SCAN+rVV10": -4.37, "r²SCAN+rVV10 with spin–orbit coupling": -4.36}, "above_the_valence_band_eV": {"HSE06": 0.84, "screened hybrid": 1.13, "r²SCAN+rVV10": 0.71, "r²SCAN+rVV10 with spin–orbit coupling": 0.58}, "below_the_conduction_band_eV": {"HSE06": 0.73, "screened hybrid": 0.77, "r²SCAN+rVV10": 0.47, "r²SCAN+rVV10 with spin–orbit coupling": 0.46}, "notes_on_the_results": {"caution": ["At the charge 0, r²SCAN+rVV10 has another shape or spin than HSE06, and rev-vdW-DF2 starts from that. At the charge 0 the same atoms were 1.7 eV lower as another defect, in HSE06, which isn't counted."]}}, {"transition": "(0/-1)", "caution": "Some of these results are doubtful; see the notes after them.", "from_the_vacuum_eV": {"HSE06": -3.78, "screened hybrid": -3.76, "r²SCAN+rVV10": -3.76, "r²SCAN+rVV10 with spin–orbit coupling": -3.74}, "above_the_valence_band_eV": {"HSE06": 1.43, "screened hybrid": 1.64, "r²SCAN+rVV10": 1.31, "r²SCAN+rVV10 with spin–orbit coupling": 1.21}, "below_the_conduction_band_eV": {"HSE06": 0.14, "screened hybrid": 0.26, "r²SCAN+rVV10": -0.14, "r²SCAN+rVV10 with spin–orbit coupling": -0.17}, "notes_on_the_results": {"caution": ["At the charge 0, r²SCAN+rVV10 has another shape or spin than HSE06, and rev-vdW-DF2 starts from that. At the charge 0 the same atoms were 1.7 eV lower as another defect, in HSE06, which isn't counted."]}}, {"transition": "(-1/-2)", "caution": "Some of these results are doubtful; see the notes after them.", "from_the_vacuum_eV": {"HSE06": -3.33, "screened hybrid": -3.24, "r²SCAN+rVV10": -3.29, "rev-vdW-DF2": -3.23, "r²SCAN+rVV10 with spin–orbit coupling": -3.27}, "above_the_valence_band_eV": {"HSE06": 1.88, "screened hybrid": 2.15, "r²SCAN+rVV10": 1.79, "rev-vdW-DF2": 1.85, "r²SCAN+rVV10 with spin–orbit coupling": 1.68}, "below_the_conduction_band_eV": {"HSE06": -0.31, "screened hybrid": -0.25, "r²SCAN+rVV10": -0.62, "rev-vdW-DF2": -0.74, "r²SCAN+rVV10 with spin–orbit coupling": -0.64}, "notes_on_the_results": {"caution": ["In HSE06 and the screened hybrid the perfect sheet's own level for trapped electrons is deeper than this one or within 0.2 eV of it, so in this step the defect holds them little better, if at all. At the charge -2, r²SCAN+rVV10 has another shape or spin than HSE06, and rev-vdW-DF2 starts from that. At the charge -2 the same atoms were 0.3 eV lower as another defect, in r²SCAN+rVV10's rough search, though against the neutral state the counted one then gained most of that in the main cell."]}}], "agreement_of_the_methods": "HSE06 and r²SCAN+rVV10 agree on the sign of the formation energy from the elements, and span 0.01 eV, or 0% of the largest. HSE06, screened hybrid and r²SCAN+rVV10 agree on its charge at mid-gap, though a level lies close to there. From the vacuum, the 4 functionals' (+2/+1) levels span 0.10 eV, or 6% of HSE06's gap. From the vacuum, the 3 functionals' (+1/0) levels span 0.11 eV, or 7% of HSE06's gap. From the vacuum, the 3 functionals' (0/-1) levels span 0.02 eV, or 1% of HSE06's gap. From the vacuum, the 4 functionals' (-1/-2) levels span 0.10 eV, or 6% of HSE06's gap.", "states": [{"charge": 2, "method": "HSE06", "net_spin_μB": 0, "structure": "One Be lies 0.74 Å beyond the sheet's outer plane of atoms, in line with a site of Mo along the normal, with 3 Te at 2.28 Å and 1 Mo at 2.48 Å.", "Bader_charges_e": ["Be +1.51"], "one_electron_levels_in_the_gap_eV": {"HSE06": ["0.97: empty, 50% on Mo, 28% on Te, 22% on Be", "1.50 (×2): empty, 62% on Mo, 33% on Te"], "r²SCAN+rVV10 with spin–orbit coupling": ["0.53 (×2): empty", "0.96 (×4): empty", "1.00 (×2): empty"]}, "charge_correction_eV": 2.65, "nearest_atoms": ["Be 0.00 0.00 2.60", "Te 0.00 2.17 1.88", "Te -1.87 -1.09 1.87", "Te 1.88 -1.08 1.87", "Mo 0.00 0.00 0.11", "Te -3.56 2.06 1.87", "Te 3.56 2.06 1.87", "Te 0.00 -4.12 1.86"]}, {"charge": 1, "method": "HSE06", "net_spin_μB": 1, "structure": "One Be lies 0.73 Å beyond the sheet's outer plane of atoms, in line with a site of Mo along the normal, with 3 Te at 2.29 Å and 1 Mo at 2.45 Å.", "largest_moments_μB": ["Mo 0.26", "Be 0.21", "Mo 0.07", "Mo 0.07", "Mo 0.07", "Mo 0.07", "Mo 0.07"], "Bader_charges_e": ["Be +1.41"], "one_electron_levels_in_the_gap_eV": {"HSE06": ["0.60: up, filled, 52% on Mo, 28% on Te, 20% on Be", "1.56 (×2): up, empty, 62% on Mo, 35% on Te", "1.38: down, empty, 58% on Mo, 26% on Te, 15% on Be"], "r²SCAN+rVV10 with spin–orbit coupling": ["0.41: filled", "0.95: empty"]}, "charge_correction_eV": 0.66, "nearest_atoms": ["Be 0.00 0.00 2.60", "Te 1.89 -1.09 1.92", "Te -1.90 -1.09 1.92", "Te 0.00 2.19 1.92", "Mo 0.00 0.01 0.16", "Te -0.01 -4.11 1.87", "Te 3.56 2.06 1.87", "Te -3.57 2.06 1.87"]}, {"charge": 0, "method": "HSE06", "net_spin_μB": 0, "structure": "One Be lies 0.63 Å beyond the sheet's outer plane of atoms, in line with a site of Mo along the normal, with 3 Te at 2.29 Å and 1 Mo at 2.37 Å.", "largest_moments_μB": ["Mo 0.82", "Mo -0.69", "Mo 0.39", "Mo -0.32", "Be -0.13", "Mo 0.10", "Mo -0.09"], "Bader_charges_e": ["Be +1.42"], "one_electron_levels_in_the_gap_eV": {"HSE06": ["0.52: up, filled, 67% on Mo, 29% on Te", "1.53: up, empty, 54% on Mo, 33% on Te, 13% on Be", "0.71: down, filled, 54% on Mo, 28% on Te, 18% on Be"], "r²SCAN+rVV10 with spin–orbit coupling": ["0.96 (×2): empty"]}, "nearest_atoms": ["Be 0.00 0.00 2.50", "Te 1.92 -1.11 2.00", "Te -1.94 -1.04 1.88", "Te -0.06 2.21 1.89", "Mo 0.14 -0.07 0.14", "Te 3.51 2.06 1.87", "Te -0.04 -4.08 1.87"], "next_states_found": [{"higher_by_eV": {"HSE06": 0.03}, "net_spin_μB": 2, "structure": "One Be lies 0.65 Å beyond the sheet's outer plane of atoms, in line with a site of Mo along the normal, with 3 Te at 2.28 and 2.30 (×2) Å and 1 Mo at 2.42 Å."}, {"higher_by_eV": {"HSE06": 0.07}, "net_spin_μB": 0, "structure": "One Be lies 0.62 Å beyond the sheet's outer plane of atoms, in line with a site of Mo along the normal, with 3 Te at 2.27 Å and 1 Mo at 2.34 Å."}]}, {"charge": -1, "method": "HSE06", "net_spin_μB": 1, "structure": "One Be lies 0.63 Å beyond the sheet's outer plane of atoms, in line with a site of Mo along the normal, with 3 Te at 2.28 Å and 1 Mo at 2.35 Å.", "largest_moments_μB": ["Mo 0.88", "Mo 0.88", "Mo -0.57", "Mo -0.18", "Mo -0.18", "Mo -0.08", "Mo -0.08"], "Bader_charges_e": ["Be +1.38"], "one_electron_levels_in_the_gap_eV": {"HSE06": ["0.48: up, filled, 69% on Mo, 30% on Te", "0.92: up, filled, 54% on Mo, 27% on Te, 19% on Be", "0.23: down, filled, 69% on Mo, 31% on Te", "0.89: down, filled, 61% on Mo, 26% on Te, 12% on Be"], "r²SCAN+rVV10 with spin–orbit coupling": ["0.15: filled", "0.58: filled", "0.70: filled", "0.78: filled"]}, "charge_correction_eV": 0.64, "nearest_atoms": ["Be 0.00 0.00 2.50", "Te 1.90 -1.10 1.86", "Te -1.92 -1.09 1.93", "Te -0.01 2.21 1.93", "Mo -0.02 0.02 0.15", "Te -0.10 -4.14 1.94", "Te 3.53 2.16 1.93", "Te -3.58 2.07 1.87"]}, {"charge": -2, "method": "HSE06", "net_spin_μB": 0, "structure": "One Be lies 0.62 Å beyond the sheet's outer plane of atoms, in line with a site of Mo along the normal, with 3 Te at 2.29 Å and 1 Mo at 2.35 Å.", "largest_moments_μB": ["Mo -0.91", "Mo 0.91", "Mo -0.85", "Mo 0.85", "Mo -0.57", "Mo 0.57", "Mo 0.22"], "Bader_charges_e": ["Be +1.39"], "one_electron_levels_in_the_gap_eV": {"HSE06": ["0.25: up, filled, 68% on Mo, 32% on Te", "0.48: up, filled, 69% on Mo, 31% on Te", "0.86: up, filled, 60% on Mo, 26% on Te, 14% on Be", "0.25: down, filled, 68% on Mo, 32% on Te", "0.48: down, filled, 69% on Mo, 31% on Te", "0.86: down, filled, 60% on Mo, 26% on Te, 14% on Be"], "r²SCAN+rVV10 with spin–orbit coupling": ["0.11: filled", "0.22: filled", "0.58 (×2): filled", "0.64: filled", "0.71: filled"]}, "charge_correction_eV": 2.57, "nearest_atoms": ["Be 0.00 0.00 2.48", "Te 1.89 -1.12 1.85", "Te -0.02 2.20 1.84", "Te -1.92 -1.11 1.91", "Mo -0.01 -0.01 0.13", "Te 3.59 2.07 1.99"], "next_states_found": [{"higher_by_eV": {"HSE06": 0.02}, "net_spin_μB": 2, "structure": "One Be lies 0.64 Å beyond the sheet's outer plane of atoms, in line with a site of Mo along the normal, with 3 Te at 2.29 Å and 1 Mo at 2.37 Å. Of the host's atoms, these have drawn together: Mo–Mo from 3.51 to 3.13 Å. Its moments are opposed (a broken-symmetry state), so this isn't a true gap between multiplets."}, {"higher_by_eV": {"HSE06": 0.11}, "net_spin_μB": 4, "structure": "One Be lies 0.66 Å beyond the sheet's outer plane of atoms, in line with a site of Mo along the normal, with 3 Te at 2.31 Å and 1 Mo at 2.41 Å. Its moments are opposed (a broken-symmetry state), so this isn't a true gap between multiplets."}]}], "lowest_neutral_shapes_of_the_search": [{"method": "r²SCAN+rVV10, roughly, in the small cell", "above_the_lowest_eV": 0.0, "net_spin_μB": 0, "structure": "One Be lies 1.71 Å from the sheet's middle plane, with 3 Te at 2.18, 2.46 and 2.49 Å and 1 Mo at 2.19 Å. Of the host's atoms, these have drawn apart: Mo–Te from 2.72 to 4.07 Å."}, {"method": "r²SCAN+rVV10, roughly, in the small cell", "above_the_lowest_eV": 0.05, "net_spin_μB": 0, "structure": "One Be lies 0.64 Å beyond the sheet's outer plane of atoms, in line with a site of Mo along the normal, with 3 Te at 2.28 Å and 1 Mo at 2.38 Å."}, {"method": "r²SCAN+rVV10, roughly, in the small cell", "above_the_lowest_eV": 0.67, "net_spin_μB": 0, "structure": "One Be lies 1.42 Å beyond the sheet's outer plane of atoms, in a hollow, with 3 Te at 2.51 Å."}], "the_same_neutral_atoms_as_another_defect": {"lower_by_eV": {"HSE06": 1.72, "r²SCAN+rVV10": 1.53}, "method": "HSE06", "net_spin_μB": 0, "structure": "One Be lies in the sheet's middle plane, in a hollow, with 3 Mo at 2.16 and 2.33 (×2) Å and 4 Te at 2.51 Å."}, "run_times": ["r²SCAN+rVV10 single point in our DFT code (36 atoms): 14 s on 4 vCPUs (AMD EPYC).", "r²SCAN+rVV10 rough relaxations of the search, up to eight in turn, in our DFT code, 19 runs (37 atoms): 83 to 1,784 s each on 4 vCPUs (AMD EPYC 9755).", "relaxations with a learned potential, and not DFT (37 atoms): 3 s on one shared H100.", "r²SCAN+rVV10 single point in our DFT code, 7 runs (108 to 109 atoms): 43 to 380 s each on 16 vCPUs (AMD EPYC, AMD EPYC 9755).", "r²SCAN+rVV10 relaxation in our DFT code, 16 runs (109 atoms): 156 to 1,887 s each on 16 vCPUs (AMD EPYC 9755).", "HSE06 single point in our DFT code (108 atoms): 14 s on one H100.", "HSE06 relaxation in our DFT code, 16 runs (109 atoms): 14 to 69 s each on one H100.", "r²SCAN+rVV10 search for a lower electronic state in our DFT code, 7 runs (109 atoms): 874 to 1,663 s each on 16 vCPUs (AMD EPYC 9755).", "HSE06 search for a lower electronic state in our DFT code, 6 runs (109 atoms): 57 to 79 s each on one H100.", "screened hybrid single point in our DFT code (108 atoms): 31 s on one H200.", "screened hybrid single point with a search for a lower electronic state in our DFT code, 5 runs (109 atoms): 56 to 180 s each on one H100.", "rev-vdW-DF2 single point in our DFT code (108 atoms): 26 s on 16 vCPUs (AMD EPYC).", "rev-vdW-DF2 relaxation with a search for a lower electronic state in our DFT code, 5 runs (109 atoms): 189 to 647 s each on 16 vCPUs (AMD EPYC 9755).", "r²SCAN+rVV10 spin–orbit single point in our DFT code (108 atoms): 15 s on one H200.", "r²SCAN+rVV10 spin–orbit single point with a search for a lower electronic state in our DFT code, 5 runs (109 atoms): 23 to 87 s each on one H100."]}